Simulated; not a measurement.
{"material": "amorphous SiO₂/largely crystalline HfO₂ with an oxide layer of 75% Ba and 25% Sc", "family": "dipole layers between amorphous silica and largely crystalline hafnia", "design": {"dopant": "Ba", "codopant": "Sc", "share": 25}, "added_cations_1e14_per_cm2": {"Ba": 5.44, "Sc": 1.81}, "method": "Learned potentials made this structure. NEP89 quenched the two films, and PET-MAD relaxed them, and then, with every mass set to 25 u, melted the middle of the stack at 5000 K, held it at 3200 K for 4.5 ps, cooled it to 1400 K in 9 ps and then to 100 K, and relaxed it. r²SCAN at 500 eV (PAW, Γ point, dipole correction) then relaxed it for up to 12 steps, towards 0.12 eV/Å. Atoms tagged 0 stayed where the potentials put them, and those tagged 2 moved as one body. The undoped stacks' and crystalline oxides' values were calculated beforehand in the DFT code, with the same PAW files. A threshold shift is the vacuum step of a blank, which is the same stack with a layer of HfO₂, less this stack's.", "check_against_measurements": "This method missed its check: for six elements, differences between mean shifts were 0.32 V off, where 0.25 was allowed and predicting no change gives 0.44. That supports a large change's direction, and not its size. The other quantities are unchecked. No measured shift was compared for Ba. Measured with Sc alone, in other stacks: −0.05 V for a whole film of its oxide, with fixed charge taken out (Adachi et al., ECS Transactions 11(4), 157, 2007).", "limits": "There is no silicon channel, gate metal or fixed charge, and the layer was put at the interface by hand. The potentials have no explicit long-range electrostatics. PET-MAD's energies favour large dipoles more than r²SCAN's do, so it probably exaggerates differences between layers. The slab's free faces can set its gap. The melt's height is fixed by an assumed volume for each oxide, which the added thickness mostly repeats.", "note": "This is one small glass. Its step scatters from glass to glass by 0.6 to 1.2 V, depending on the layer, so only the mean of many is a prediction. A state's shares are as the DFT code divides it among the atoms, and another division would give other shares.", "zero_of_the_shifts": "The blank only adds HfO₂ to HfO₂, which should shift nothing, yet its vacuum step lies 0.26 ± 0.05 V from that of the stack with no layer, for an unknown cause. So the zero of these shifts is unsure by about that much, and those from the blank were mostly more negative than the measured ones.", "threshold_shift_of_all_cells_V": {"mean": -1.13, "standard_error": 0.088, "cells": 126, "mean_from_the_stack_with_no_layer": -0.873}, "r2SCAN": {"vacuum_step_hafnia_less_silica_eV": -1.202, "slab_gap_eV": 3.854, "highest_filled_state_shares": {"O": 0.93, "Si": 0.05, "Hf": 0.0, "Ba": 0.02, "Sc": 0.0}, "lowest_empty_state_shares": {"O": 0.4, "Si": 0.0, "Hf": 0.6, "Ba": 0.0, "Sc": 0.0}, "threshold_shift_V": -0.406, "largest_force_left_eV_per_angstrom": 0.104, "dopants": {"Ba": {"effective_coordination_number": 5.16, "oxygen_bond_angstrom": 2.699, "share_of_its_oxygens_on_Si": 0.72, "share_of_its_oxygens_on_Hf": 0.4}, "Sc": {"effective_coordination_number": 4.88, "oxygen_bond_angstrom": 2.061, "share_of_its_oxygens_on_Si": 0.5, "share_of_its_oxygens_on_Hf": 0.38}}, "Si_O_Si_bridges": 41, "oxygens_on_one_Si": 14, "O_O_bonds": 0}, "structure_from_the_learned_potentials": {"cell_angstrom": [10.5, 10.5, 29.0], "elements": "O O O Si O Si O Si O O O Si Si O Si O Si O O Si O O O Si Si O O O Si Si O Si O Si O Si O Si O Si O O Si O Si O O O O Si O O O O O O O O O O Si O Si O Si O O O O O Si O Hf Hf O Hf O O O O O O Hf O Hf Hf O Hf O Hf O O O O O Hf Hf Hf O O Hf O Hf O O O O Hf Hf O O O Hf O O O Hf O O Hf O O O Hf O O O O O O Hf O Hf O O O Hf O O Hf O O Hf O Ba Ba O Ba O O Ba O O O Ba Sc O O Sc O Ba", "tags": "11101001101000111110100100000011100101010110010010110101001111001000111022211212212212111122111211121212112121212212112221222121211121221212122111111111111111111", "positions_angstrom": [[2.48, 5.868, 9.735], [3.962, 1.802, 12.049], [4.426, 0.837, 9.659], [3.048, 6.274, 8.273], [5.899, 6.369, 9.934], [3.704, 4.766, 5.808], [3.866, 1.414, 7.318], [5.824, 9.768, 15.57], [0.25, 8.607, 11.67], [5.513, 8.206, 5.193], [6.667, 4.933, 11.896], [8.765, 9.824, 6.126], [5.03, 0.634, 8.135], [2.208, 0.648, 5.369], [1.82, 9.158, 11.579], [6.003, 7.384, 12.465], [5.682, 7.57, 8.807], [8.23, 8.558, 11.375], [8.529, 1.55, 9.618], [8.962, 6.721, 6.317], [4.78, 6.181, 17.332], [8.94, 5.704, 7.596], [10.147, 10.12, 5.281], [2.652, 6.259, 11.321], [7.987, 1.631, 8.112], [7.657, 6.452, 5.346], [0.04, 3.918, 8.754], [5.44, 9.821, 7.243], [5.764, 9.775, 5.636], [8.961, 4.293, 8.393], [4.098, 5.657, 11.783], [5.612, 6.161, 11.518], [0.796, 1.427, 8.797], [3.611, 1.467, 5.718], [2.461, 5.691, 5.205], [5.83, 5.629, 16.184], [8.666, 0.412, 7.315], [9.112, 1.847, 11.076], [1.766, 6.825, 7.451], [0.847, 10.309, 8.91], [6.324, 6.992, 7.39], [8.001, 4.314, 9.74], [4.042, 2.224, 10.528], [6.371, 1.542, 8.185], [6.106, 6.777, 5.785], [9.346, 0.412, 11.804], [8.414, 3.063, 7.463], [5.112, 5.533, 5.382], [1.891, 9.937, 10.119], [1.471, 6.856, 5.842], [6.082, 8.938, 9.477], [9.934, 9.7, 9.466], [4.819, 0.511, 5.041], [1.414, 5.805, 12.181], [8.879, 8.308, 6.722], [5.47, 3.147, 10.336], [3.632, 4.993, 7.428], [3.628, 3.132, 5.395], [7.128, 9.237, 14.698], [0.026, 2.669, 11.015], [9.468, 9.426, 11.002], [5.255, 6.111, 14.755], [1.202, 9.896, 5.788], [1.726, 8.403, 5.308], [6.902, 3.71, 10.855], [1.096, 9.805, 7.392], [4.09, 7.516, 8.471], [7.354, 10.024, 5.309], [7.864, 2.672, 11.762], [2.574, 2.914, 9.989], [0.96, 2.802, 9.629], [10.402, 6.494, 5.575], [4.146, 9.397, 23.525], [9.403, 9.392, 23.537], [5.293, 0.644, 23.959], [2.977, 9.263, 19.8], [1.69, 4.143, 20.294], [0.366, 2.392, 22.14], [4.557, 9.973, 14.587], [5.618, 5.896, 22.14], [5.289, 4.146, 23.954], [4.156, 7.438, 19.66], [4.142, 5.893, 23.524], [8.149, 2.392, 21.954], [6.057, 0.61, 18.446], [1.484, 0.644, 22.422], [7.202, 2.403, 18.315], [0.403, 7.7, 18.335], [1.778, 2.574, 18.14], [8.378, 5.958, 19.851], [0.369, 9.393, 22.142], [8.144, 5.895, 21.953], [2.083, 0.657, 20.099], [7.012, 4.022, 20.335], [4.162, 4.368, 19.655], [1.479, 7.642, 22.418], [5.855, 3.994, 18.643], [2.945, 2.547, 19.75], [6.995, 7.719, 20.319], [2.853, 0.648, 23.898], [0.54, 0.631, 18.071], [0.046, 7.638, 23.952], [2.856, 5.884, 19.811], [5.288, 7.644, 23.956], [10.157, 4.291, 16.26], [7.066, 0.672, 20.272], [8.107, 0.644, 23.916], [5.793, 7.75, 18.511], [4.143, 2.393, 23.527], [4.71, 9.788, 19.061], [2.892, 5.89, 21.936], [6.221, 0.644, 16.383], [1.48, 4.142, 22.42], [2.898, 9.404, 21.937], [1.672, 5.856, 18.201], [5.624, 9.397, 22.145], [8.55, 2.341, 19.863], [7.195, 9.35, 18.339], [2.849, 4.145, 23.893], [9.401, 2.389, 23.537], [0.364, 5.891, 22.137], [9.841, 9.447, 18.174], [8.103, 7.644, 23.91], [6.734, 4.144, 22.436], [0.046, 4.141, 23.955], [4.67, 2.094, 18.797], [2.896, 2.391, 21.936], [9.522, 4.181, 19.801], [2.85, 7.646, 23.888], [9.672, 0.651, 20.024], [8.524, 9.424, 19.848], [9.553, 7.657, 19.99], [9.398, 5.89, 23.536], [1.907, 9.256, 18.119], [8.103, 4.143, 23.91], [8.153, 9.401, 21.954], [0.306, 4.154, 18.168], [0.05, 0.641, 23.957], [1.671, 7.642, 20.247], [6.738, 0.645, 22.44], [7.338, 6.319, 16.105], [5.623, 2.394, 22.146], [6.733, 7.645, 22.437], [0.335, 7.549, 16.264], [2.897, 1.35, 14.254], [9.51, 6.125, 11.681], [8.933, 6.813, 14.083], [10.011, 9.345, 14.522], [1.964, 9.951, 12.956], [6.804, 5.877, 18.639], [5.829, 9.855, 11.709], [5.352, 8.609, 16.632], [6.039, 4.048, 16.55], [9.759, 2.287, 18.101], [8.292, 2.441, 15.983], [6.99, 7.254, 14.225], [9.561, 6.056, 18.091], [0.472, 0.644, 16.137], [9.419, 6.128, 15.976], [2.858, 7.913, 11.472], [3.195, 7.592, 15.448]]}, "structure_after_r2SCAN": {"cell_angstrom": [10.5, 10.5, 29.0], "elements": "O O O Si O Si O Si O O O Si Si O Si O Si O O Si O O O Si Si O O O Si Si O Si O Si O Si O Si O Si O O Si O Si O O O O Si O O O O O O O O O O Si O Si O Si O O O O O Si O Hf Hf O Hf O O O O O O Hf O Hf Hf O Hf O Hf O O O O O Hf Hf Hf O O Hf O Hf O O O O Hf Hf O O O Hf O O O Hf O O Hf O O O Hf O O O O O O Hf O Hf O O O Hf O O Hf O O Hf O Ba Ba O Ba O O Ba O O O Ba Sc O O Sc O Ba", "tags": "11101001101000111110100100000011100101010110010010110101001111001000111022211212212212111122111211121212112121212212112221222121211121221212122111111111111111111", "positions_angstrom": [[2.465, 5.84, 9.721], [3.994, 1.841, 12.034], [4.438, 0.861, 9.654], [3.048, 6.274, 8.273], [5.906, 6.349, 9.884], [3.704, 4.766, 5.808], [3.866, 1.414, 7.318], [6.117, 9.667, 15.18], [0.343, 8.633, 11.629], [5.513, 8.206, 5.193], [6.737, 4.998, 11.861], [8.765, 9.824, 6.126], [5.03, 0.634, 8.135], [2.208, 0.648, 5.369], [1.919, 9.16, 11.524], [5.926, 7.484, 12.351], [5.688, 7.576, 8.798], [8.326, 8.475, 11.332], [8.524, 1.534, 9.618], [8.962, 6.721, 6.317], [5.163, 5.978, 16.957], [8.94, 5.704, 7.596], [10.147, 10.12, 5.281], [2.704, 6.218, 11.298], [7.987, 1.631, 8.112], [7.657, 6.452, 5.346], [0.04, 3.918, 8.754], [5.44, 9.821, 7.243], [5.764, 9.775, 5.636], [8.961, 4.293, 8.393], [4.147, 5.621, 11.752], [5.641, 6.189, 11.472], [0.818, 1.435, 8.78], [3.611, 1.467, 5.718], [2.461, 5.691, 5.205], [6.229, 5.494, 15.803], [8.666, 0.412, 7.315], [9.123, 1.841, 11.061], [1.766, 6.825, 7.451], [0.882, 10.32, 8.903], [6.324, 6.992, 7.39], [8.025, 4.31, 9.737], [4.064, 2.249, 10.52], [6.371, 1.542, 8.185], [6.106, 6.777, 5.785], [9.353, 0.4, 11.791], [8.414, 3.063, 7.463], [5.112, 5.533, 5.382], [1.966, 9.931, 10.065], [1.471, 6.856, 5.842], [6.094, 8.941, 9.462], [9.974, 9.719, 9.465], [4.819, 0.511, 5.041], [1.517, 5.749, 12.211], [8.879, 8.308, 6.722], [5.502, 3.175, 10.337], [3.632, 4.993, 7.428], [3.628, 3.132, 5.395], [7.436, 9.191, 14.316], [0.038, 2.657, 10.993], [9.524, 9.407, 10.994], [5.641, 5.89, 14.37], [1.202, 9.896, 5.788], [1.726, 8.403, 5.308], [6.928, 3.737, 10.862], [1.096, 9.805, 7.392], [4.09, 7.516, 8.471], [7.354, 10.024, 5.309], [7.892, 2.682, 11.76], [2.592, 2.933, 9.966], [0.984, 2.805, 9.613], [10.402, 6.494, 5.575], [4.589, 9.282, 23.073], [9.846, 9.277, 23.085], [5.735, 0.529, 23.507], [3.384, 9.142, 19.353], [2.101, 4.034, 19.84], [0.809, 2.277, 21.688], [4.848, 9.894, 14.212], [6.061, 5.781, 21.688], [5.732, 4.031, 23.502], [4.563, 7.338, 19.204], [4.585, 5.778, 23.072], [8.591, 2.277, 21.502], [6.444, 0.5, 18.031], [1.926, 0.529, 21.97], [7.613, 2.271, 17.876], [0.82, 7.573, 17.894], [2.202, 2.474, 17.685], [8.8, 5.849, 19.406], [0.812, 9.278, 21.69], [8.587, 5.78, 21.501], [2.472, 0.552, 19.655], [7.429, 3.876, 19.891], [4.577, 4.238, 19.249], [1.921, 7.527, 21.966], [6.262, 3.866, 18.217], [3.355, 2.448, 19.301], [7.418, 7.63, 19.856], [3.295, 0.533, 23.446], [0.922, 0.51, 17.745], [0.488, 7.523, 23.5], [3.288, 5.767, 19.345], [5.731, 7.529, 23.504], [10.521, 4.164, 15.842], [7.485, 0.543, 19.833], [8.55, 0.529, 23.464], [6.187, 7.614, 18.037], [4.586, 2.278, 23.075], [5.096, 9.675, 18.594], [3.334, 5.775, 21.483], [6.501, 0.541, 15.988], [1.923, 4.027, 21.968], [3.34, 9.29, 21.485], [2.073, 5.731, 17.763], [6.066, 9.282, 21.693], [8.955, 2.238, 19.418], [7.578, 9.235, 17.852], [3.292, 4.03, 23.441], [9.843, 2.274, 23.085], [0.806, 5.776, 21.685], [10.214, 9.311, 17.684], [8.546, 7.529, 23.458], [7.177, 4.029, 21.984], [0.488, 4.026, 23.502], [5.067, 1.993, 18.339], [3.339, 2.276, 21.484], [9.933, 4.079, 19.385], [3.292, 7.531, 23.436], [10.082, 0.512, 19.553], [8.907, 9.286, 19.374], [9.977, 7.549, 19.545], [9.841, 5.775, 23.084], [2.276, 9.17, 17.703], [8.545, 4.028, 23.458], [8.595, 9.286, 21.502], [0.707, 4.043, 17.746], [0.493, 0.526, 23.505], [2.092, 7.515, 19.796], [7.181, 0.53, 21.987], [7.665, 6.332, 15.778], [6.066, 2.279, 21.694], [7.176, 7.53, 21.985], [0.734, 7.375, 15.839], [3.114, 1.31, 14.307], [9.717, 6.109, 11.361], [9.195, 6.668, 13.719], [10.277, 9.264, 14.408], [2.124, 9.914, 12.905], [7.205, 5.748, 18.247], [5.994, 9.975, 11.674], [5.678, 8.434, 16.161], [6.544, 3.931, 16.14], [10.17, 2.199, 17.707], [8.706, 2.294, 15.548], [7.288, 7.197, 13.883], [9.956, 5.932, 17.66], [0.826, 0.614, 15.8], [9.772, 5.996, 15.565], [2.902, 7.866, 11.421], [3.568, 7.447, 14.709]]}, "run_times": ["melt and quench of 2 cells with the learned potential PET-MAD, 64 runs (161 atoms): 2,143 to 4,355 s each on 4 vCPUs (AMD EPYC, Intel Xeon).", "r²SCAN relaxation, 127 runs (161 atoms): 105 to 1,159 s each on 16 vCPUs (AMD EPYC, Intel Xeon).", "HSE06 single point, 4 runs (161 atoms): 403 to 1,160 s each on 16 vCPUs (AMD EPYC, Intel Xeon)."]}